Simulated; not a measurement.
{"formula": "Ba3Ge2Te6", "space_group": "I4/mmm", "property": "band gap", "method": {"name": "HSE06, without phonons or spin–orbit coupling, but for the values that name the coupling", "program": "dft", "known_error": "In our tests HSE06 closed several narrow gaps, of up to 0.3 eV, and an optical one of 0.75 eV. A zero can also be false where the real crystal has a lower symmetry."}, "notes": ["The calculation keeps the crystal's symmetry, so it could miss a gap that needs orbitals or charges to order, or atoms to pair."], "values": {"band_gap_eV": 0.0, "band_gap_with_spin_orbit_eV": 0.0}, "structure": {"cell": {"a": 5.436, "c": 27.625}, "sites": [["Ba", "2a", 0, 0, 0], ["Ba", "4e", 0, 0, 0.1722], ["Ge", "4e", 0, 0, 0.3929], ["Te", "4e", 0, 0, 0.2985], ["Te", "8g", 0, 0.5, 0.0836]], "relaxed_in": "r²SCAN+rVV10", "starting_structure": "a calculated one from the Alexandria database"}, "ground_state": {"method": "r²SCAN+rVV10", "program": "dft", "energy_above_hull_meV_per_atom": 125, "band_gap_eV": 0.0, "band_gap_with_spin_orbit_eV": 0.0, "magnetic_order": "none"}, "notes_on_the_results": {"notes": ["When HSE06 is made self-consistent with spin–orbit coupling, there is still no gap."]}, "run_times": {"this_property": ["HSE06 single point with band energies (11 atoms, 49 k-points, bands at 7 k-points): 42 s on 16 vCPUs (Intel Xeon).", "r²SCAN+SOC single point with band energies (11 atoms, 72 k-points, with a search for the band edges over many further k-points): 30 s on 16 vCPUs (Intel Xeon).", "HSE06+SOC single point with band energies (11 atoms, 49 k-points, bands at 3 k-points): 8.5 min on 16 vCPUs (Intel Xeon).", "r²SCAN single point, 2 runs (11 atoms): 11 s (25 k-points) and 31 s (243 k-points) on 4 vCPUs (Intel Xeon).", "r²SCAN single point with band energies (11 atoms, 100 k-points, bands at 65 k-points): 18 s on 16 vCPUs (Intel Xeon).", "Together these used 2.7 vCPU-hours."]}}